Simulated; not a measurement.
{"formula": "Y(CN2)F", "space_group": "P2_1/m", "property": "Seebeck coefficient against doping and temperature", "of": {"carriers": "electrons"}, "method": {"name": "Boltzmann equation at a constant relaxation time, on r²SCAN's bands with spin–orbit coupling", "program": "The DFT code and BoltzTraP2 26.3.1", "known_error": "In our only tests with gaps over 1 eV in r²SCAN, on three oxides and TiCoSb, whose gaps reach 2.2 eV, it fell short of all 14 measured coefficients, typically by a third."}, "notes": ["BoltzTraP2 interpolated the bands from 434 k-points that symmetry leaves distinct, and misses further points near the edges by about 1 meV.", "Each mass is that of one parabolic band with as many electrons and the same conductivity or Seebeck coefficient.", "The values without an axis are for grains of all orientations side by side. In so low a symmetry the axes are the conductivity's principal ones, which are found anew at each doping and temperature.", "While one sign of carrier conducts, the coefficient depends on how the relaxation time changes with energy, and not on its length. The second set of values has scattering in proportion to the density of states, which in doped crystals missed measurements by more, nearly always falling short, and sometimes had the wrong sign.", "The highest power factor is sought among the dopings of 10¹⁷ to 10²¹ per cm³ that give the coefficient the carriers' own sign, and leave the Fermi level within 0.5 eV of the gap.", "Doping only moves the Fermi level in the static crystal's bands, which is crude at 10²¹ per cm³. Phonon drag and polarons are left out, and whether the crystal can be so doped or so heated isn't calculated.", "The remaining notes are on the crystal's structure and ground state.", "The gap in r²SCAN is typically 20 to 30% too narrow, by our tests."], "values": {"net_doping_per_cm3": [1e+18, 1e+19, 1e+20, 1e+21], "seebeck_coefficient_microvolt_per_K": {"300 K": [-543, -346, -159, -39], "600 K": [-626, -428, -234, -75], "900 K": [-674, -476, -280, -104]}, "seebeck_coefficient_with_scattering_by_density_of_states_microvolt_per_K": {"300 K": [-505, -309, -128, -18], "600 K": [-585, -387, -195, -45], "900 K": [-630, -432, -237, -69]}, "seebeck_coefficient_by_axis_microvolt_per_K": {"best conducting": {"300 K": [-541, -344, -157, -42], "600 K": [-626, -428, -235, -81], "900 K": [-678, -480, -284, -112]}, "second": {"300 K": [-538, -341, -154, -42], "600 K": [-619, -421, -228, -77], "900 K": [-669, -471, -277, -104]}, "third": {"300 K": [-562, -364, -172, -24], "600 K": [-635, -437, -239, -47], "900 K": [-666, -468, -268, -69]}}, "conductivity_over_relaxation_time_1e18_per_ohm_m_s": {"300 K": [0.023, 0.23, 2.4, 22], "600 K": [0.023, 0.23, 2.3, 21], "900 K": [0.022, 0.22, 2.2, 20]}, "conductivity_over_relaxation_time_by_axis_1e18_per_ohm_m_s": {"best conducting": {"300 K": [0.042, 0.42, 4.2, 39], "600 K": [0.041, 0.41, 4.1, 39], "900 K": [0.04, 0.4, 4.0, 38]}, "second": {"300 K": [0.018, 0.18, 1.7, 16], "600 K": [0.017, 0.17, 1.6, 15], "900 K": [0.016, 0.16, 1.5, 14]}, "third": {"300 K": [0.01, 0.1, 1.1, 11], "600 K": [0.012, 0.12, 1.2, 9.6], "900 K": [0.011, 0.11, 1.1, 8.6]}}, "fermi_level_above_the_conduction_band_bottom_eV": {"300 K": [-0.1, -0.04, 0.04, 0.25], "600 K": [-0.25, -0.13, 0.0, 0.24], "900 K": [-0.42, -0.24, -0.06, 0.22]}, "conductivity_mass_in_electron_masses": {"300 K": [1.2, 1.2, 1.2, 1.3], "600 K": [1.2, 1.2, 1.2, 1.3], "900 K": [1.3, 1.3, 1.3, 1.4]}, "seebeck_mass_in_electron_masses": {"300 K": [1.5, 1.5, 1.4, 1.3], "600 K": [1.4, 1.4, 1.4, 1.3], "900 K": [1.3, 1.3, 1.3, 1.3]}, "highest_power_factor_over_relaxation_time_1e10_W_per_m_K2_s": {"300 K": 6.0, "600 K": 15, "900 K": 25}, "doping_at_that_power_factor_per_cm3": {"300 K": 1e+20, "600 K": 3e+20, "900 K": 5e+20}, "seebeck_coefficient_at_that_power_factor_microvolt_per_K": {"300 K": -137, "600 K": -145, "900 K": -154}, "gap_of_these_bands_eV": 3.73}, "structure": {"cell": {"a": 5.421, "b": 3.504, "c": 6.452, "beta": 97.38}, "sites": [["Y", "2e", 0.1443, 0.25, 0.2687], ["C", "2e", 0.3517, 0.25, 0.8318], ["N", "2e", 0.1381, 0.25, 0.8803], ["N", "2e", 0.5595, 0.25, 0.7831], ["F", "2e", 0.8346, 0.25, 0.4867]], "relaxed_in": "r²SCAN", "starting_structure": "a calculated one from the Alexandria database"}, "ground_state": {"method": "r²SCAN", "program": "dft", "energy_above_hull_meV_per_atom": 12, "magnetic_order": "none"}, "notes_on_the_results": {"notes": ["The bands have a gap of 3.73 eV, against a gap of 3.73 eV without spin–orbit coupling.", "Within 0.3 eV of their bottom, the conduction bands have minima at the zone-boundary point k = (0.5, 0, 0) (one valley). Here k is in the reciprocal axes of the conventional cell. Valleys with a barrier of under 15 meV between them count as one."]}, "run_times": {"this_property": ["r²SCAN+SOC single point with band energies, 3 runs (10 atoms, 80 k-points): from 11 s (bands at 189 k-points) to 15 s (bands at 185 k-points) on 16 vCPUs, summing to 41 s.", "BoltzTraP2, band interpolation and Boltzmann transport (10 atoms, 6 bands, 434 irreducible k-points): 9 s on 4 vCPUs (AMD EPYC).", "BoltzTraP2, band interpolation and search for valleys (10 atoms, 6 bands, 434 irreducible k-points): 6 s on 4 vCPUs (AMD EPYC).", "Together these used 12 vCPU-minutes."]}}